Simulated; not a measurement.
{"formula": "TaB", "space_group": "Cmcm", "property": "phonon-limited electrical resistivity", "method": {"name": "Harmonic phonons and their coupling to the electrons by linear response in PBEsol, with spin–orbit coupling, and then the Boltzmann equation, whose result our own script scales to the converged plasma energy", "program": "dft", "known_error": "In our tests on 16 heavy metals it gave 0.6 to 1.3 times the measured resistivities, and typically 0.85 times."}, "notes": ["The mesh of phonons stands for a supercell 13 Å wide. The electrons' smearing of 0.4 eV, with which the phonons were calculated, can hide a weak charge-density wave. For the sums over the Fermi surface, the phonons and their coupling were interpolated onto a much denser mesh.", "The resistivity that is given without an axis is the inverse of the conductivity's mean over directions, the mean free path is a mean too, and the plasma energy a root mean square.", "In our tests on 19 superconductors, which were without spin–orbit coupling, λ in PBEsol missed the value inferred from experiment by a factor of 1.4 on average.", "It's in PBEsol since the DFT code's linear response in r²SCAN doesn't take spin–orbit coupling."], "caution": "Some of these results are doubtful; see the notes after them.", "structure": {"cell": {"a": 3.279, "b": 8.683, "c": 3.155}, "sites": [["Ta", "4c", 0, 0.1455, 0.25], ["B", "4c", 0, 0.44, 0.25]], "relaxed_in": "r²SCAN", "starting_structure": "a measured one from the Crystallography Open Database"}, "values": {"resistivity_300K_microohm_cm": 10, "resistivity_by_axis_300K_microohm_cm": {"a": 14, "b": 9.4, "c": 9.4}, "resistivity_rise_300K_percent_per_K": 0.44, "resistivity_77K_microohm_cm": 1.0, "resistivity_of_8nm_wire_along_best_of_three_axes_300K_microohm_cm": 25, "current_weighted_mean_free_path_300K_nm": 17, "drude_lifetime_300K_fs": 23, "electronic_thermal_conductivity_by_wiedemann_franz_300K_W_per_m_K": 70, "plasma_energy_eV": 4.5, "plasma_energy_by_axis_eV": {"a": 3.9, "b": 4.8, "c": 4.8}, "root_mean_square_fermi_speed_1e6_m_per_s": 0.66, "states_of_both_spins_at_fermi_level_per_eV_per_atom": 0.2, "electron_phonon_coupling_lambda": 0.23, "transport_electron_phonon_coupling": 0.22, "phonon_energy_below_which_half_of_the_transport_coupling_lies_meV": 23, "phonon_energy_below_which_half_of_the_resistivity_at_77K_lies_meV": 21}, "measured": ["Measured: resistivity 100 μΩ cm (orthorhombic, 298 K).", "Measured: resistivity 100 μΩ cm (293 K).", "Measured: resistivity 100 μΩ cm (rhombic)."], "ground_state": {"method": "r²SCAN", "program": "dft", "energy_above_hull_meV_per_atom": 0, "magnetic_order": "none"}, "notes_on_the_results": {"notes": ["The values aren't for the structure given, but for the one to which it relaxes again in PBEsol without spin–orbit coupling, where its volume is 1.1% smaller.", "In μΩ cm, the resistivity is 1207 times the transport coupling, λ_tr, over the square of the plasma energy in eV, times 0.82 for how fully 300 K excites the phonons, and times 0.98 for the rest: the current favours the states that scatter least, and the bands change within kT of the Fermi level. The rise with temperature and the value at 77 K are by Ziman's formula, which at 77 K lay 10 to 80% above the full Boltzmann equation in our tests.", "The wire is a square one along b, the best of three directions at right angles, whose walls scatter every electron diffusely. Wires in other directions may differ: in our two tests on cubic metals, they gave up to 7% more in NiAl, and about twice as much in ReO₃.", "The mean free path isn't scaled to the converged plasma energy, and its convergence with the mesh for the Fermi surface wasn't checked. With an eighth of the points on the mesh for the Fermi surface, the resistivity comes out 5% lower, and changes by up to 6% along single directions, and the wire's differs by 6%. That is usually mostly the coarser mesh's own error, and no error bar. The full mesh's density of states is within 3% of the converged one. The phonons' own mesh wasn't refined. At q = (0, 0, 0.5), q = (0, 1, 0.5) and q = (0.5, 0.5, 0) in the reciprocal axes of the cell that is given, where a distortion would double the primitive cell, the phonons are merely interpolated, so an instability there could be missed."]}, "run_times": {"this_property": ["PBEsol single point (4 atoms, 200 k-points): 4 s on 4 vCPUs (AMD EPYC).", "PBEsol relaxation (4 atoms, 864 k-points, 6 steps): 9 s on 4 vCPUs (AMD EPYC).", "PBEsol relaxation (4 atoms, 4,480 k-points, 5 steps): 12 s on 16 vCPUs (AMD EPYC).", "PBEsol+SOC DFPT electron–phonon coupling with its ground state, Boltzmann resistivity and Eliashberg equations (4 atoms, 972 k-points, 36-point q-mesh, 18,432-point fine k- and q-mesh): 40 min on 60 vCPUs (Intel Xeon).", "Together these used 40 vCPU-hours."]}}